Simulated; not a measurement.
{"formula": "Fe3Ni3Ga2", "space_group": "Pmmm", "property": "relaxed structure and formation energy", "method": {"name": "r²SCAN", "program": "dft", "known_error": "On magnetic metals in our tests, it missed measured formation enthalpies by 0.08 eV per atom and volumes by 2% on average. Its competing phases and elements may have used any of our builds. Put on one zero, their energies agreed within 0.13 meV per atom in nine of ten, but about one magnetic run in fifty ended in another state."}, "notes": ["A learned potential took the relaxation's first steps, and DFT finished it. No distortion of lower symmetry was looked for, except any that an order of spins or orbitals brings, so the crystal may be unstable against one.", "The hull is built from a list of measured and predicted phases of these elements, in the same method. Most of those were relaxed by a learned potential and then loosely by DFT, which in a few left the potential's cell as it was.", "In our tests the cohesive energies of 22 transition metals missed by 0.4 eV per atom on average, and a compound carries its elements' errors in proportion.", "The states at the Fermi level are averaged over about 0.1 eV.", "A label such as Fe1 counts that element's sites, in the structure's order.", "The formation energy is relative to ferromagnetic bcc Fe, ferromagnetic fcc Ni and α-Ga.", "Our list of phases has no other structure of this formula, so none was compared.", "r²SCAN puts the magnetic metals Cr, Fe and Co too low in energy beside many of their compounds, so one that has been made can seem unstable, most of all where that element is among its competing phases. In our tests, the formation energies of CoSb, Co₂P, Zr₂Co, HfCo₂, FeGe, FeSi and Cr₃Si lay about 0.1 to 0.2 eV per atom above measured ones, but those of Pt's alloys with Cr or Fe (CrPt₃, FePt, FePt₃ and Fe₃Pt) lay about as far below.", "r²SCAN can give a metal moments that are too large, or that the real one lacks, and can choose the wrong order."], "structure": {"cell": {"a": 3.631, "b": 3.725, "c": 6.963}, "sites": [["Fe", "1a", 0, 0, 0], ["Fe", "2s", 0.5, 0, 0.2477], ["Ni", "1c", 0, 0, 0.5], ["Ni", "1f", 0.5, 0.5, 0], ["Ni", "1h", 0.5, 0.5, 0.5], ["Ga", "2r", 0, 0.5, 0.2587]], "relaxed_in": "r²SCAN", "before_relaxation": {"source": "a calculated one from the Alexandria database", "space_group": "Pmmm", "cell": {"a": 3.595, "b": 3.736, "c": 7.103}, "sites": [["Fe", "1a", 0, 0, 0], ["Fe", "2s", 0.5, 0, 0.2473], ["Ni", "1c", 0, 0, 0.5], ["Ni", "1f", 0.5, 0.5, 0], ["Ni", "1h", 0.5, 0.5, 0.5], ["Ga", "2r", 0, 0.5, 0.2544]]}}, "values": {"formation_energy_eV_per_atom": -0.189, "energy_above_hull_meV_per_atom": 50, "cohesive_energy_eV_per_atom": 4.39, "band_gap_eV": 0.0, "states_at_fermi_level_per_eV_per_atom": 0.44, "unenhanced_sommerfeld_coefficient_mJ_per_K2_per_mol_of_atoms": 1.04, "density_g_per_cm3": 8.52, "volume_Å3_per_atom": 11.77, "magnetic_order": "antiferromagnetic", "kind_of_order_is_decided_in_this_method": true, "net_moment_μB_per_formula_unit": 0.0, "dimensions_of_bonding": 3, "is_polar": false, "nearest_neighbours_Å": {"Ni–Ga": 2.47, "Fe–Fe": 2.5, "Fe–Ni": 2.53}, "neighbours": {"Fe1": "4 Fe at 2.50 Å, 4 Ga at 2.59 Å and 4 Ni at 2.60 Å [cuboctahedron]", "Fe2": "2 Fe at 2.50 Å, 6 Ni (2 at 2.53, 2 at 2.54 and 2 at 2.56 Å) and 4 Ga at 2.60 Å [cuboctahedron]", "Ni1": "4 Ga at 2.51 Å, 4 Fe at 2.53 Å and 4 Ni at 2.60 Å [cuboctahedron]", "Ni2": "8 Fe (4 at 2.54 and 4 at 2.60 Å) and 4 Ga at 2.56 Å [cuboctahedron]", "Ni3": "4 Ga at 2.47 Å, 4 Fe at 2.56 Å and 4 Ni at 2.60 Å [cuboctahedron]", "Ga": "6 Ni (2 at 2.47, 2 at 2.51 and 2 at 2.56 Å) and 6 Fe (2 at 2.59 and 4 at 2.60 Å) [cuboctahedron]"}, "shortest_distances_of_other_pairs_Å": {"Ga–Ga": 3.36}, "lowest_mixture_of_other_formulas": [{"formula": "Ni13Ga9", "space_group": "C2/m", "share_of_atoms": 0.43, "formation_energy_eV_per_atom": -0.376, "structure_is_from": "the Materials Project"}, {"formula": "Fe8Ni", "space_group": "I4/mmm", "share_of_atoms": 0.422, "formation_energy_eV_per_atom": -0.044, "structure_is_from": "Alexandria"}, {"formula": "NiGa", "space_group": "P6/mmm", "share_of_atoms": 0.148, "formation_energy_eV_per_atom": -0.402, "structure_is_by_analogy": true}], "energy_above_that_mixture_meV_per_atom": 50}, "notes_on_the_results": {"notes": ["The NiGa in the mixture lies 41 meV per atom below a measured form, which is in space group Pm-3m (COD 1523760)."]}, "run_times": {"relaxation_and_ground_state": ["The learned potential PET-OMat, first guess at the structure, which DFT may not use (8 atoms): 8 s on 4 vCPUs (AMD EPYC).", "r²SCAN single point, 9 runs (8 atoms): from 10 s (448 k-points, light settings) to 29 s (448 k-points, spin-polarised, light settings) on 4 vCPUs (AMD EPYC), summing to 2.8 min.", "r²SCAN single point, 17 runs (spin-polarised): from 13 s (16 atoms, 270 k-points, light settings) to 25 s (16 atoms, 256 k-points, light settings) on 16 vCPUs, summing to 4.6 min.", "r²SCAN relaxation, 5 runs (spin-polarised): from 21 s (8 atoms, 900 k-points, 6 steps) to 50 s (16 atoms, 200 k-points, 9 steps) on 16 vCPUs (AMD EPYC), summing to 2.4 min.", "r²SCAN single point with band energies (16 atoms, 462 k-points, bands at 224 k-points, spin-polarised): 55 s on 16 vCPUs (AMD EPYC).", "Together these used 2.3 vCPU-hours."]}}